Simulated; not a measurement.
{"formula": "Ra2ScPuO6", "space_group": "Fm-3m", "property": "refractive index and optical absorption", "method": {"name": "r²SCAN by independent particles, moved to HSE06's gap, without excitons, local fields, phonons or spin–orbit coupling", "program": "dft", "known_error": "We have no test on magnets, and in our tests on 54 other crystals with direct gaps over 1.2 eV, it missed the refractive index measured below the gap by 3% on average."}, "notes": ["Spin–orbit coupling, which is left out, splits a partly filled f shell, and may change the gap and this spectrum markedly.", "The onsets share the error of HSE06's gap. We have no test on such magnets, and in our tests on four magnetic dioxides of actinides HSE06 missed the measured gap by 0.3 eV on average.", "The remaining notes are on the crystal's structure and ground state.", "Nearly all the compounds of Ra from which the hull is built are copies of like elements' compounds, so a missing competing phase is likelier than usual.", "A partly filled 5f shell has several states in r²SCAN, and a calculation can end in one that is up to 0.1 eV per atom above the lowest, with another gap and another ranking of the magnetic orders.", "r²SCAN puts the filled 5f levels of plutonium too high and the empty ones too low, so the real gap may be much wider than r²SCAN's, as it was by 1.5 to 2 eV in our tests of three dioxides.", "r²SCAN can choose the wrong magnetic order, or give one to a crystal that really has none."], "caution": "Some of these results are doubtful; see the notes after them.", "structure": {"cell": {"a": 8.556}, "sites": [["Ra", "8c", 0.25, 0.25, 0.25], ["Sc", "4a", 0, 0, 0], ["Pu", "4b", 0.5, 0.5, 0.5], ["O", "24e", 0.2493, 0, 0]], "relaxed_in": "r²SCAN", "starting_structure": "a guess, made by putting other elements into another crystal's structure, with its cell estimated from like compounds, by learned potentials and a fit to DFT's volumes"}, "values": {"refractive_index_at_long_wavelengths": 2.08, "electronic_permittivity": 4.33, "refractive_index_at_589_nm": 2.13, "abbe_number": 24, "onset_of_direct_absorption_at_1_per_μm_eV": 2.86, "onset_above_band_gap_eV": 0.03, "onset_of_direct_absorption_at_10_per_μm_eV": 4.0, "direct_absorption_at_589_nm_per_μm": 0, "efficiency_of_an_ideal_solar_cell_0.5_μm_thick_by_direct_absorption_percent": 2.9}, "ground_state": {"method": "r²SCAN", "program": "dft", "energy_above_hull_meV_per_atom": 0, "magnetic_order": "antiferromagnetic"}, "notes_on_the_results": {"notes": ["Every transition is moved up by 1.81 eV, which makes the least direct gap 2.84 eV, as in HSE06. That is also its band gap, to within 0.02 eV.", "The transition across r²SCAN's least direct gap is forbidden or nearly so: its Kane energy 2|p|²/m is under 0.01 eV. The first transition at that point whose mean Kane energy is 1 eV or more lies 3.03 eV higher.", "Some polarisation reaches 1 per μm at 2.85 eV, but from 3.10 to 3.60 eV none does, and only at 3.77 eV do they all. In between, the strongest absorption falls back to 0.00 per μm, at 3.48 eV.", "Up to 10 eV, the mean ε₂, smoothed by 0.1 eV, has 5 peaks, of which the lowest in energy and the most prominent are 0.83 at 4.1 eV, 3.4 at 6.4 eV, 4.3 at 7.3 eV and 4.6 at 8.5 eV.", "Sunlight (AM1.5G) offers 2.9 mA/cm² above the band gap of 2.83 eV, of which a film 500 nm thick on a mirror, with no reflection at its front, absorbs 1.3. With only the radiative loss of a perfect absorber with that gap, a film's efficiency would be 2.9%. That is as uncertain as the absorption near the edge.", "The shift exceeds the gap that it corrects, so the strength of the absorption near the edge is uncertain. Where that absorption is strong, the index is uncertain too, even at long wavelengths. In a magnet one shift for all transitions is crude, and those within an ion's own shell, which colour many such crystals, are missing. Its magnetic order, with its orbitals, has less symmetry than the given structure, and so adds to any difference between polarisations. Domains, or warmth, would average that part out. With Pu, spin–orbit coupling could lower the edge by anything from almost nothing to about 1.2 eV, and no value from this spectrum is corrected for that. If p, d or f levels of Pu form a band edge, spin–orbit coupling mixes them, which can brighten a weak or forbidden transition, though not one that parity forbids, and can shrink the spread between polarisations. r²SCAN misplaces the f levels of Pu, so the transitions from or to them are unreliable.", "The order of its spins splits polarisations that the given structure makes alike, so the spread of the onsets is unsure, and the birefringence may owe something to that order.", "A weaker band lies below the main absorption, and the onset at 1 per μm may be either's.", "The remaining notes are on the crystal's structure and ground state.", "The ground state's moments on plutonium are the spins alone, without the orbital moments that spin–orbit coupling brings. The real moments on plutonium, and their order, may be quite different, or they may vanish."]}, "run_times": {"this_property": ["HSE06 single point with band energies, with its SCF unconverged, 2 runs (20 atoms, 24 k-points, bands at 3 k-points, spin-polarised): 85 s to 3.9 min each on 32 vCPUs (Intel Xeon).", "PBEsol+U single point, 2 runs (20 atoms, 15 k-points, spin-polarised): 17 to 29 s each on 4 vCPUs (Intel Xeon).", "PBEsol+U single point (20 atoms, 15 k-points, spin-polarised): 33 s on 16 vCPUs (Intel Xeon).", "PBEsol+U search for the lowest filling of the orbitals (20 atoms, 15 k-points, spin-polarised, light settings): 2.2 min on 4 vCPUs (Intel Xeon).", "HSE06 single point with band energies (20 atoms, 24 k-points, bands at 3 k-points, spin-polarised): 16 min on 32 vCPUs (Intel Xeon).", "r²SCAN single point with independent-particle optics, 2 runs (20 atoms, 108 k-points, spin-polarised): 86 s (1 k-point for the optics, 81 empty bands) and 1.8 h (119 empty bands, k·p interpolation between the k-points) on 16 vCPUs.", "Together these used 42 vCPU-hours."]}}